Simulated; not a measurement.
{"material": "amorphous Si₅₉Sr₂₃Ca₁₈ oxide", "family": "silicate glasses and oxynitrides", "design": {"base": "Si", "second": "Sr", "second_percent": 23, "third": "Ca", "third_percent": 18, "fourth": null, "fourth_percent": 0, "nitrogen": 0}, "nominal_atomic_percent": {"Ca": 6.95, "O": 61.39, "Si": 22.78, "Sr": 8.88}, "method": "The learned potential PET-MAD-S 1.6 cooled 6 melts of about 101 atoms (starting temperature 3900 to 4400 K) at 86 to 97 K/ps, with its pressure corrected to DFT's, to 45% of their starting temperature, and then to 300 K in a few ps. r²SCAN+rVV10 then relaxed each glass's atoms and volume at 0 K. Springs kept the hot anions from pairing. So fast a quench leaves more disorder than a real glass has, and the composition may really crystallise or unmix. VASP then calculated the cells in r²SCAN+rVV10 at one k-point, without spin. A cell counts as relaxed if no force is over 0.15 eV/Å. A learned potential proposes how the ions follow a strain or a field, and directions in which it slides are pinned. That can leave one cell's modulus a fifth too high. The moduli are Voigt's averages, an upper bound. Neighbours are counted within 1.32 times the cation's usual distance to its three nearest anions, and their means are over the cations. The mean bond length averages each kind of bond's median. The formation energy is from the elements' crystals and molecules, whose runs had their own cutoff and k-meshes, with no correction. The electrons' responses are plain r²SCAN's. The spectrum is of independent electrons on a finer mesh, with the empty bands raised by HSE06's shift. Tauc's line is fitted where α is 30,000 to 200,000 per cm, and no gap is given where it ends well below the cells' lowest transitions. The index is at 633 nm, from ε∞ in a finite field, with that spectrum's dispersion.", "check_against_measurements": {"summary": "Against measurements on dense films and bulk glasses of oxides and oxynitrides, this method's mean error, and its root-mean-square error in a change, were: density 1% low and 5% (45 cases); Young's modulus 18% low and 21% (29 cases); index 1% high and 3% (34 cases); dielectric constant κ 3% low and 37% (76 cases); Tauc gap 13% low and 23% (31 cases, and 1 with no value). Over amorphous materials of all sorts, they were 1% high and 2% for 50 bond lengths, and 1% high and 13% for 53 coordination numbers. No formation energy or thermal conductivity was compared.", "properties": {"density": {"bar": "met", "least_change_taken_as_resolved": "12%"}, "Young's modulus": {"bar": "missed, with an error in a change of 21% (23% among films), against a bar of 11% and 64% for predicting no change", "least_change_taken_as_resolved": "26%"}, "refractive index": {"bar": "missed, with an error in a change of 4.1% among films, against a bar of 3.5% and 19% for predicting no change", "least_change_taken_as_resolved": "7%"}, "dielectric constant κ": {"bar": "missed, with an error in a change of 37% (45% among films), against a bar of 15% and 90% for predicting no change", "least_change_taken_as_resolved": "57%"}, "Tauc gap": {"bar": "missed, with an error in a change of 23%, against a bar of 9% and 39% for predicting no change", "least_change_taken_as_resolved": "26%"}, "mean bond length": {"bar": "missed, with an error in a change of 2.7% among films, against a bar of 2% and 22% for predicting no change", "least_change_taken_as_resolved": "4%"}, "mean coordination number": {"bar": "missed, with an error in a change of 13% (15% among films), against a bar of 10% and 69% for predicting no change", "least_change_taken_as_resolved": "17%"}}}, "density_g_per_cm3": {"mean": 3.091, "standard_error": 0.014, "cells": 6}, "youngs_modulus_gpa": {"mean": 65.199, "standard_error": 2.308, "cells": 6}, "refractive_index": {"mean": 1.607, "standard_error": 0.004, "cells": 4}, "static_dielectric_constant": {"mean": 7.932, "standard_error": 0.265, "cells": 4}, "tauc_gap_ev": {"mean": 6.236, "standard_error": 0.037, "cells": 4}, "mean_coordination": {"mean": 5.026, "standard_error": 0.04, "cells": 6}, "mean_bond_length_angstrom": {"mean": 2.1, "standard_error": 0.009, "cells": 6}, "formation_energy_ev_per_atom": {"mean": -3.165, "standard_error": 0.004, "cells": 6}, "reuss_lower_bound_on_youngs_modulus_gpa": 59.023, "neighbours": {"Ca": {"O": {"number": 5.952, "median_distance_angstrom": 2.384}}, "O": {"Ca": {"number": 0.672, "median_distance_angstrom": 2.384}, "Si": {"number": 1.484, "median_distance_angstrom": 1.632}, "Sr": {"number": 1.005, "median_distance_angstrom": 2.6}}, "Si": {"O": {"number": 4.0, "median_distance_angstrom": 1.632}}, "Sr": {"O": {"number": 6.926, "median_distance_angstrom": 2.6}}}, "spectrum": {"note": "Near and below the gap it includes the defect states that so fast a quench leaves.", "photon_energy_ev": [5.2, 5.7, 6.2, 6.7, 7.2, 7.7, 8.2, 8.7, 9.2], "epsilon_2": [0.0, 0.001, 0.024, 0.091, 0.218, 0.423, 0.698, 1.144, 1.672]}, "notes_on_the_results": {"remarks": ["HSE06's highest filled and lowest empty levels at Γ, which may be a defect's, lie 5.74, 5.80, 5.79, 5.61 eV apart in the cells. It puts the six levels on each side of the gap 1.15 eV further apart, on average, than r²SCAN does.", "Tauc's line is fitted to the cells' mean r²SCAN spectrum of independent electrons, raised by that much, where α is 30,000 to 200,000 cm⁻¹. α first reaches 10,000 cm⁻¹ at 6.50 eV and 100,000 cm⁻¹ at 7.90 eV.", "The cells' own indices are 1.597, 1.604, 1.618, 1.610, and those cells' mean density is 3.088 g/cm³."]}, "run_times": ["melt and quench on the learned potential PET-MAD-S 1.6 (with VASP's single points, to correct its pressure), 5 runs (101 atoms): 7,152 to 7,982 s each on 4 vCPUs (AMD EPYC).", "r²SCAN+rVV10 relaxation in VASP, 6 runs (101 atoms): 287 to 1,541 s each on 16 vCPUs (AMD EPYC, Intel Xeon).", "r²SCAN response to a field in VASP, 4 runs (101 atoms): 1,671 to 2,883 s each on 16 vCPUs (AMD EPYC).", "r²SCAN+rVV10 force constants in VASP, 4 runs (101 atoms): 748 to 1,054 s each on 16 vCPUs (AMD EPYC).", "r²SCAN+rVV10 elastic constants in VASP, 6 runs (101 atoms): 783 to 1,228 s each on 16 vCPUs (AMD EPYC, Intel Xeon).", "HSE06 levels in VASP, 4 runs (101 atoms): 195 to 276 s each on 16 vCPUs (AMD EPYC).", "r²SCAN optical spectrum in VASP, 4 runs (101 atoms): 555 to 1,266 s each on 16 vCPUs (AMD EPYC).", "melt and quench on the learned potential PET-MAD-S 1.6 (101 atoms): 3,218 s on 4 vCPUs (Intel Xeon)."]}